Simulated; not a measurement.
{"formula": "La2TiVO6", "space_group": "P2_1/c", "property": "refractive index and optical absorption", "method": {"name": "r²SCAN+U by independent particles, moved to HSE06's gap, without excitons, local fields, phonons or spin–orbit coupling", "program": "dft", "known_error": "We have no test on magnets, and in our tests on 54 other crystals with direct gaps over 1.2 eV, it missed the refractive index measured below the gap by 3% on average."}, "notes": ["In a magnet one shift for all transitions is crude, and those within an ion's own shell, which colour many such crystals, are missing. r²SCAN+U misplaces the f levels of La, so the transitions from or to them are unreliable.", "HSE06 can hold up moments and open a false gap in a compound that is really a metal, as many with one d electron or a mixed valence are.", "The onsets share the error of HSE06's gap. In our tests on seven magnetic oxides of Ti or V, HSE06's gap was 0.9 to 2.2 eV wider than the measured one.", "Coordinates of k are in the reciprocal axes of the conventional cell.", "The remaining notes are on the crystal's structure and ground state.", "In our tests on oxides, the gap in r²SCAN with a U missed measured ones by 0.5 eV on average, and was about as often too wide as too narrow.", "r²SCAN+U can choose the wrong magnetic order, or give one to a crystal that really has none."], "caution": "The crystal's structure or ground state is in some doubt; see the notes after the results.", "structure": {"cell": {"a": 5.577, "b": 5.636, "c": 9.668, "beta": 125.15}, "sites": [["La", "4e", 0.2431, 0.0389, 0.7506], ["Ti", "2a", 0, 0, 0], ["V", "2d", 0.5, 0, 0.5], ["O", "4e", 0.1579, 0.2184, 0.4562], ["O", "4e", 0.2396, 0.7032, 0.4586], ["O", "4e", 0.3223, 0.0203, 0.2419]], "relaxed_in": "r²SCAN+U (U = 1.4 eV on Ti and 1 eV on V)", "starting_structure": "a calculated one from the Alexandria database"}, "values": {"refractive_index_at_long_wavelengths": 2.51, "electronic_permittivity": 6.31, "refractive_index_at_589_nm": 3.99, "refractive_index_at_589_nm_by_polarisation": {"at 3° from a": 3.84, "nearly perpendicular to the ab plane": 3.99, "along b": 4.16}, "birefringence_at_long_wavelengths": 0.019, "birefringence_at_589_nm": 0.317, "abbe_number": null, "onset_of_direct_absorption_at_1_per_μm_eV": 1.9, "onset_above_band_gap_eV": 0.17, "onset_of_direct_absorption_at_10_per_μm_eV": 2.02, "direct_absorption_at_589_nm_per_μm": 22, "efficiency_of_an_ideal_solar_cell_0.5_μm_thick_by_direct_absorption_percent": 20.1}, "ground_state": {"method": "r²SCAN+U", "program": "dft", "energy_above_hull_meV_per_atom": 0, "magnetic_order": "antiferromagnetic"}, "notes_on_the_results": {"notes": ["Every transition is moved up by 0.74 eV, which makes the least direct gap 1.82 eV, as in HSE06. The band gap in HSE06 is 1.73 eV, and without phonons nothing is absorbed between the two.", "The transition across r²SCAN+U's least direct gap, at the zone-boundary point k = (0.5, 0, 0), is weak: its Kane energy 2|p|²/m is 0.08 eV, as a mean over polarisations. No transition at that point up to 3.0 eV higher has a mean Kane energy of 1 eV.", "Some polarisation reaches 1 per μm at 1.85 eV, and at 1.98 eV all of them do, a spread of 0.14 eV. The first polarisation lies at 3° from a and the last nearly perpendicular to the ab plane, 84° apart.", "Up to 9 eV, the mean ε₂, smoothed, has peaks of 12 at 2.2 eV, 1.9 at 3.7 eV, 0.62 at 4.6 eV and 4.1 at 5.8 eV.", "Light of 589 nm lies above the direct gap, so the index there is the real part of a complex one, which we haven't tested and which can change fast with the wavelength. The mean index doesn't rise from 656 nm to 486, where it is 3.31 and 0.76, so it has no Abbe number.", "Sunlight (AM1.5G) offers 21.6 mA/cm² above the band gap of 1.73 eV, of which a film 500 nm thick on a mirror, with no reflection at its front, absorbs 15.3 by direct transitions. With only the radiative loss of a perfect absorber with that gap, a film's efficiency would be 20.1%.", "The remaining notes are on the crystal's structure and ground state.", "The lowest calculated mixture of competing phases rests on the fitted energy of V, with which that metal's compounds are usually off by 0.1 eV for each of its atoms, and seldom by over 0.3. Alloys and other metal-rich compounds of V are left out in r²SCAN+U, and one of them might lower the mixture."]}, "run_times": {"this_property": ["HSE06 single point with band energies (20 atoms, 36 k-points, bands at 7 k-points, spin-polarised): 91 s on 16 vCPUs (AMD EPYC).", "r²SCAN+U single point with independent-particle optics, 2 runs (20 atoms, 150 k-points, spin-polarised): 66 s (1 k-point for the optics, 94 empty bands) and 43 min (124 empty bands) on 16 vCPUs (AMD EPYC).", "Together these used 12 vCPU-hours."]}}